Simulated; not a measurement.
{"formula": "ZnSO4", "space_group": "Pnma", "property": "point defect", "of": {"defect": "interstitial Li"}, "method": {"name": "r²SCAN supercell at one k-point, searched from several starting structures in PBEsol, corrected for its size, and set against HSE06's band edges", "program": "VASP 6.6.1, with our DFT code for the band edges and the permittivity, and pydefect 0.10.1 for the correction"}, "notes": ["Only its likeliest places were calculated, so a lower one may have been missed. Only the nearest neighbours are listed, so longer bonds may be left out. HSE06 often makes so wide a gap too narrow, by a few tenths of an eV or, in the widest, by over 2 eV, so levels may lie further from one edge or both than is given, and one just inside the true gap may be missed. The edges' error also passes into the formation energies of charged states, and of those with a shallow or localised carrier.", "The remaining notes are on the crystal's structure and ground state.", "The gap in r²SCAN is typically 20 to 30% too narrow, by our tests."], "caution": "Some of these results are doubtful; see the notes after them.", "structure": {"cell": {"a": 8.615, "b": 6.678, "c": 4.763}, "sites": [["Zn", "4a", 0, 0, 0], ["S", "4c", 0.1785, 0.25, 0.4709], ["O", "4c", 0.1261, 0.25, 0.7676], ["O", "4c", 0.353, 0.25, 0.453], ["O", "8d", 0.125, 0.0663, 0.3331]], "relaxed_in": "r²SCAN", "starting_structure": "a measured one from the Crystallography Open Database"}, "values": {"host_band_gap_eV": 6.23, "stable_charges": [1, 0], "further_charges_may_be_stable": true, "transition_levels": [{"charges": "+1/0", "above_valence_band_eV": null, "below_conduction_band_eV": null}], "formation_energy_with_fermi_level_at_valence_band_top_eV": {"+1": -2.64, "0": null}, "formation_energy_with_fermi_level_in_mid_gap_eV": 0.48, "growth_for_these_energies": {"favours_the_defect": "most", "chemical_potentials_from_elements_at_0_K_eV": {"Li": -3.16}, "in_equilibrium_with": ["solid ZnO from the Materials Project", "solid ZnS from the Materials Project", "solid Li₂SO₄ from the Materials Project"]}, "unpaired_electrons": {"+1": 0, "0": 1}}, "ground_state": {"method": "r²SCAN", "program": "our DFT code", "energy_above_hull_meV_per_atom": 0, "magnetic_order": "none"}, "notes_on_the_results": {"notes": ["By its imaginary polar vibration the perfect crystal would distort at 0 K, and these numbers are for the undistorted form.", "Charges from +1 to −1 were calculated, in a supercell of 96 atoms whose images lie 10.9 Å apart. There, at one mean-value k-point, away from Γ, VASP relaxed seven defect structures with PBEsol, and then, with r²SCAN, the best at each charge that the defect held. A relaxation stops, often at its first step in the second functional, once it is predicted to gain under 4 meV more in the first or 8 meV in the second, and that gain is counted. One that runs out of steps may have up to 50 meV left. The size correction (after Kumagai and Oba) uses a static permittivity taken as 9 to 59 by axis. In our DFT code's perturbation theory with r²SCAN a polar vibration is imaginary, at 43i cm⁻¹, so the crystal has no static permittivity of its own, and that vibration is taken as real and very soft.", "Aligned by the mean electrostatic potential, HSE06's valence-band top lies 0.92 eV below r²SCAN's, and its conduction-band bottom 0.50 eV above r²SCAN's, whose gap is 4.81 eV with the supercell's settings. Unless it is said below, a deep level stays put while those edges move, so its depth changes by that edge's shift.", "It isn't known whether the defect can turn negative.", "At a charge of +1, it has 6 O at 2.05 to 2.48 Å. At a charge of 0 the defect has the localised electron. 31% of its orbital is on one O, with 27% on one S and 20% on another O nearby. The first O's bond to S, of 1.53 Å, lengthens by 0.42 Å, its 2 bonds to Zn, of 2.18 Å, shorten by 0.20 Å, and its bond to Li, of 2.27 Å, shortens by 0.35 Å. The O moves 0.47 Å relative to those neighbours.", "From its element at 0 K, whatever else that would form, it costs 3.16 eV less.", "The following capture's numbers are only for information, and aren't settled, since the energy of one of its two charges isn't. At a charge of 0 the defect can capture a hole from the valence-band top, which frees 4.83 eV. The atoms then move, by 4.5 amu^½ Å in mass-weighted distance, and give 3.35 eV to phonons, so the emission peaks at 1.48 eV. Of that relaxation, 0.56 eV is the correction for the cell's size, mostly for the ions' polarisation beyond it. The motion and its forces are only those within the cell. By the forces that set off that motion, the phonons' mean energy is 50 meV, and so the Huang–Rhys factor is 67. That makes the band 0.96 eV wide at half its height in the cold, and 1.11 eV at 300 K. The two states' parabolas cross 0.16 eV up, which is the classical barrier to capture without light. Any error in HSE06's gap passes into these energies.", "At a charge of 0 the electron is loosely trapped. In our tests such ones came out up to 1.1 eV deeper than in HSE06, so that charge's energy and levels aren't settled.", "These numbers aren't settled, and are only for information. With the Fermi level at the valence-band top, the formation energy came out at 2.19 eV at a charge of 0. A localised carrier's energy is from an orbital of the distorted cell without it, and moves with its band edge from r²SCAN to HSE06. Counted from the valence-band top, the runs put the level (+1/0) at 4.83 eV.", "O₂ is taken as no richer than at 1000 K and 1 bar, and all else is at 0 K. With the Fermi level less than 2.64 eV above the valence-band top its energy is below zero, so it would form until it had pushed the Fermi level back.", "Another form of this crystal is 2 meV per atom lower, so this one may be unstable to a distortion that this supercell can't hold."], "on_the_method": {"known_error": "This sort of defect wasn't checked systematically, but donors' levels deeper than 0.1 eV were 0.4 eV from measured ones on average, and anion vacancies' 0.6 eV; formation energies were 0.5 eV off for Schottky and Frenkel pairs, nearly all in halides, and a like calculation of neutral oxygen vacancies was 0.8 eV off."}}, "run_times": {"this_property": ["Our DFT code, r²SCAN single point (24 atoms, 36 k-points): 9 s on 4 vCPUs (Intel Xeon 6975P-C).", "Our DFT code, HSE06 single point (24 atoms, 24 k-points): 26 s on 16 vCPUs (AMD EPYC).", "Our DFT code, r²SCAN single point with band energies (24 atoms, 90 k-points, bands at 4 k-points): 14 s on 4 vCPUs (Intel Xeon).", "Our DFT code, r²SCAN DFPT Γ-point phonons, permittivity and Born charges with their ground state (24 atoms, 36 k-points, further k-points of its own for the field's response): 46 s on 16 vCPUs (AMD EPYC).", "pydefect, finite-size charge corrections, 14 runs: 3 to 4 s each on 4 vCPUs (AMD EPYC), summing to 46 s.", "Its runs, timed or not, include those on the perfect crystal, and any on an element, but not those behind its hull of competing phases."]}}